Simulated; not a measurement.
{"material": "AlN with Lu on 33.3% of the cation sites, stress-free", "series": ["AlN with 16 X on cation sites, in a cell of 48 formula units, stress-free: the element X changes", "AlN with n Lu on cation sites, in a cell of 48 formula units, stress-free: the number n changes"], "method": "Plane-wave PAW DFT in our DFT code, with static nuclei, in a neutral periodic cell of 48 formula units, Al32Lu16N48. Structures were searched with the learned potential PET-MAD, which also proposed the steps, and relaxed on r²SCAN+rVV10's forces at the k-point (¼, ¼, ¼). Values in r²SCAN, PBEsol and LDA are each relaxed again in that functional, on its own lattice, and HSE06's are single points on the r²SCAN+rVV10 structures. Energies, gaps and charges are taken on four k-points that include Γ, after a search for lower electronic states, which also tries spin in the main method, and in the others if the gap is narrow. A gap is between the last filled and the first empty level there, a defect's included. The smooth cutoff is centred at 570 eV, or 510 eV in HSE06. The cell's size and c/a are free, and it keeps its hexagonal shape. The cations are in one fixed quasi-random arrangement. Coordinations are Hoppe's effective ones, with their weighted bond lengths. The dopants' and vacancies' sites aren't searched again in the reversed state, so it can differ in energy. Uniform reversal is a climbing elastic band on which the columns of atoms along c are held in step. The atoms are otherwise free. A barrier is its top over the starting state. That top wasn't tested for a second unstable direction, so a lower way may lie beside it. The polarisation is half the charge that a reversal moves along c, by Berry phases. Those phases, and the images' and the reversed state's energies, are at (¼, ¼, ¼). The steepest slope is the field along c at which the band's own path would run downhill throughout. Nothing is relaxed in a field, so it only estimates the intrinsic coercive field. Real films switch by nuclei and moving walls, at lower fields. The free path holds no atoms, and its barrier depends on the cell's size. It was searched with PET-MAD, on which its way between the saddles rests. The other methods have only the saddle that is highest in the main one.", "known_errors": ["The checks against measurements give mean differences, for r²SCAN+rVV10 unless another method is named. Our marks were set beforehand. A value's is in brackets, and changes between compositions or stresses have to be within 50% of their size, with 80% going the right way.", "The polarisation, against the remanent one of AlScN, AlBN, AlYN, AlGdN, GaScN and ZnMgO films: 7% off on 15 values (mark 10%); the changes are 37% off; 6 of 6 go the right way. This met our marks.", "The steepest slope of a uniform reversal's energy against its polarisation, in stress-free cells, against alloy films' coercive fields: 4.0 times as large on 9 values (mark 50%). This missed our marks. In clamped AlScN it's 6 times. Films switch by nuclei and moving walls.", "That slope's relative changes, against those of coercive fields: the changes are 39% off; 12 of 14 go the right way. This met our marks.", "Barriers have no measured values. Other dopants weren't checked, nor the effects of vacancies.", "VASP's r²SCAN+rVV10 differs by 1% on 6 barriers (of 228 meV per formula unit on average).", "In undoped crystals, on 24 barriers (of 409 meV per formula unit on average), the differences from the RPA are 3% for r²SCAN+rVV10, 4% for r²SCAN, 8% for PBEsol, 4% for LDA and 2% for HSE06.", "The free path is searched twice, the second time harder, and the lower sound one is kept. ", "Our DFT code warns that the Berry phases' mesh is coarse, but 2×2×4 k-points changed 7 polarisations by 0.2% at most.", "Another quasi-random arrangement of the dopants changed 12 uniform barriers by 4% on average, and 19 meV per formula unit at most."], "starting_state": {"r²SCAN+rVV10": {"a_A": 3.311, "c_A": 5.11, "c_over_a": 1.543, "mean_u": 0.3923, "least_and_most_buckling_of_a_column_A": [0.3, 0.69], "volume_per_cation_site_A3": 24.26, "by_element": {"Al": {"coordination": 3.9, "bond_A": 1.917, "bader_charge_e": 2.49}, "Lu": {"coordination": 4.0, "bond_A": 2.165, "bader_charge_e": 1.92}, "N": {"coordination": 3.6, "bond_A": 1.962, "bader_charge_e": -2.3}}}, "gap_eV": {"r²SCAN+rVV10": 3.54, "HSE06": 4.29}}, "uniform_reversal": {"by the layered hexagonal structure": {"motion": "Each buckled layer flattens, and buckles the other way.", "barrier_meV_per_formula_unit": {"r²SCAN+rVV10": 167.6, "r²SCAN": 177.6, "PBEsol": 130.6, "LDA": 126.9, "HSE06": 171.9}, "polarisation_uC_per_cm2": {"r²SCAN+rVV10": 109.1, "r²SCAN": 109.3, "PBEsol": 108.0, "LDA": 109.4}, "steepest_slope_as_a_field_there_and_back_MV_per_cm": {"r²SCAN+rVV10": [19.4, 19.4], "r²SCAN": [20.3, 20.4], "PBEsol": [15.7, 15.7], "LDA": [15.7, 15.7]}, "reversed_state's_energy_meV_per_formula_unit": {"r²SCAN+rVV10": 1.9, "r²SCAN": 2.0, "PBEsol": 1.8, "LDA": 1.9}, "r²SCAN+rVV10": {"anions'_mean_travel_against_the_cations_A": 1.1, "effective_charge_of_an_anion_over_that_travel_e": -3.01, "images": {"charge_switched_uC_per_cm2": [0.0, 7.0, 16.1, 28.5, 46.7, 73.1, 110.2, 145.4, 171.4, 189.5, 202.0, 211.2, 218.2], "energy_meV_per_formula_unit": [0.0, 8.6, 32.3, 68.9, 113.1, 151.7, 166.8, 152.9, 115.5, 71.6, 35.0, 10.8, 1.9], "largest_force_left_eV_per_A": 0.05}}, "top": {"r²SCAN+rVV10": {"a_A": 3.481, "c_A": 4.444, "c_over_a": 1.277, "mean_u": 0.501, "least_and_most_buckling_of_a_column_A": [-0.02, 0.02], "volume_per_cation_site_A3": 23.32, "by_element": {"Al": {"coordination": 4.2, "bond_A": 1.976, "bader_charge_e": 2.5}, "Lu": {"coordination": 4.8, "bond_A": 2.19, "bader_charge_e": 1.92}, "N": {"coordination": 4.2, "bond_A": 2.029, "bader_charge_e": -2.31}}}, "gap_eV": {"r²SCAN+rVV10": 1.89, "HSE06": 2.69}}}}, "lowest_free_path_found": {"search": "PET-MAD relaxed 10 paths, towards 1 reversed state. The one that was kept, by its r²SCAN+rVV10 top, began as the route by the layered hexagonal structure, taken by single columns. It has 17 high summits in PET-MAD, of which r²SCAN+rVV10 refined 1.", "barrier_meV_per_formula_unit": {"r²SCAN+rVV10": 52.2, "r²SCAN": 48.9, "PBEsol": 50.4, "LDA": 53.6, "HSE06": 43.4}, "r²SCAN+rVV10": {"barrier_eV_per_cell": 2.51, "barrier_over_the_lowest_uniform_one": 0.31, "columns_at_the_top": {"under a fifth of the way": 10, "on their way": 2, "over four fifths of the way": 12}}, "top": {"r²SCAN+rVV10": {"a_A": 3.328, "c_A": 5.126, "c_over_a": 1.54, "mean_u": 0.5037, "least_and_most_buckling_of_a_column_A": [-0.71, 0.68], "volume_per_cation_site_A3": 24.59, "by_element": {"Al": {"coordination": 3.9, "bond_A": 1.911, "bader_charge_e": 2.49}, "Lu": {"coordination": 4.1, "bond_A": 2.179, "bader_charge_e": 1.94}, "N": {"coordination": 3.5, "bond_A": 1.956, "bader_charge_e": -2.31}}}, "gap_eV": {"r²SCAN+rVV10": 3.25, "HSE06": 3.97}}}, "changes": {"from": "AlN, stress-free", "the barrier to uniform reversal by the layered hexagonal structure, in meV per formula unit": {"r²SCAN+rVV10": -58.6, "r²SCAN": -57.2, "PBEsol": -63.9, "LDA": -67.2, "HSE06": -51.7, "methods_agree_on_the_sign": "yes"}, "the barrier on the lowest free path found, in meV per formula unit": {"r²SCAN+rVV10": -42.8, "r²SCAN": -42.5, "PBEsol": -42.1, "LDA": -42.4, "HSE06": -48.6, "methods_agree_on_the_sign": "yes"}, "the polarisation that reverses by the layered hexagonal structure, in μC/cm²": {"r²SCAN+rVV10": -25.9, "r²SCAN": -25.4, "PBEsol": -25.8, "LDA": -26.6, "methods_agree_on_the_sign": "yes"}}, "r²SCAN+rVV10_structure_at_the_top_by_the_layered_hexagonal_structure": {"cell_A": [[10.442, 0.0, 0.0], [0.0, 12.058, 0.0], [0.0, 0.0, 8.889]], "fractional_positions": {"Al": "0.9975 0.0173 0.9695; 0.1574 0.2475 0.9704; 0.9950 0.1609 0.2319; 0.9936 0.0095 0.4762; 0.1532 0.2484 0.4747; 0.9924 0.1701 0.7137; 0.1557 0.4120 0.7173; 0.9935 0.6749 0.2302; 0.1512 0.9272 0.2266; 0.9899 0.5001 0.4789; 0.9902 0.6697 0.7124; 0.1551 0.9254 0.7190; 0.3265 0.1677 0.2271; 0.5051 0.4102 0.2302; 0.5082 0.2459 0.4679; 0.3376 0.4921 0.9721; 0.5083 0.7409 0.9617; 0.5100 0.9172 0.2302; 0.5131 0.7511 0.4835; 0.5116 0.9106 0.7163; 0.8354 0.2477 0.9644; 0.6746 0.1595 0.2405; 0.6732 0.9970 0.4761; 0.8333 0.2458 0.4804; 0.6747 0.1622 0.7078; 0.8323 0.4130 0.7143; 0.6654 0.4987 0.9682; 0.8407 0.9237 0.2380; 0.6735 0.4979 0.4781; 0.8323 0.7549 0.4786; 0.6760 0.6667 0.7150; 0.8395 0.9235 0.7082", "Lu": "0.1608 0.4094 0.2226; 0.9953 0.4975 0.9609; 0.1607 0.7602 0.9725; 0.1558 0.7567 0.4726; 0.3352 0.9953 0.9763; 0.5070 0.2490 0.9864; 0.3385 0.9992 0.4703; 0.3269 0.1708 0.7202; 0.5116 0.4135 0.7217; 0.3398 0.6692 0.2208; 0.3338 0.4899 0.4735; 0.3352 0.6688 0.7244; 0.6730 0.0004 0.9718; 0.8292 0.4075 0.2275; 0.8287 0.7610 0.9663; 0.6717 0.6665 0.2296", "N": "0.9944 0.0062 0.2309; 0.1571 0.2301 0.2300; 0.9939 0.1677 0.4785; 0.1439 0.4088 0.4790; 0.9979 0.0089 0.7159; 0.1435 0.2553 0.7173; 0.9962 0.1748 0.9685; 0.1764 0.4065 0.9647; 0.9937 0.5194 0.2319; 0.1501 0.7628 0.2237; 0.9804 0.6602 0.4828; 0.1479 0.9335 0.4682; 0.9955 0.5008 0.7114; 0.1476 0.7637 0.7213; 0.9939 0.6687 0.9628; 0.1461 0.9364 0.9787; 0.3409 0.9998 0.2252; 0.5051 0.2428 0.2379; 0.3301 0.1844 0.4648; 0.5201 0.4062 0.4687; 0.3328 0.9838 0.7219; 0.5185 0.2362 0.7142; 0.3166 0.1749 0.9834; 0.5047 0.4266 0.9794; 0.3464 0.4856 0.2187; 0.5071 0.7658 0.2291; 0.3484 0.6735 0.4745; 0.5217 0.9089 0.4816; 0.3189 0.4867 0.7280; 0.5214 0.7519 0.7172; 0.3474 0.6575 0.9717; 0.5069 0.8939 0.9665; 0.6707 0.9981 0.2379; 0.8349 0.2302 0.2339; 0.6705 0.1611 0.4723; 0.8322 0.4113 0.4830; 0.6736 0.0004 0.7109; 0.8311 0.2481 0.7116; 0.6865 0.1722 0.9764; 0.8155 0.4054 0.9601; 0.6542 0.4907 0.2308; 0.8470 0.7663 0.2369; 0.6725 0.6646 0.4823; 0.8375 0.9210 0.4776; 0.6865 0.5086 0.7154; 0.8324 0.7587 0.7096; 0.6586 0.6547 0.9623; 0.8542 0.9332 0.9702"}}, "run_times": ["one route's r²SCAN+rVV10 relaxations and elastic bands in our DFT code, with starts and steps from PET-MAD (96 atoms): 1,078 s on 4 vCPUs (AMD EPYC).", "a search for paths with PET-MAD, and its r²SCAN+rVV10 saddles in our DFT code (96 atoms): 2,597 s on 8 vCPUs (AMD EPYC).", "a search for paths with PET-MAD, and its r²SCAN+rVV10 saddles in our DFT code (96 atoms): 4,288 s on 16 vCPUs (AMD EPYC).", "r²SCAN+rVV10 single points in our DFT code, with a search for lower electronic states and Bader charges (96 atoms): 245 s on 16 vCPUs (AMD EPYC).", "the phases, bands and saddle relaxed again in r²SCAN, in our DFT code, with steps from PET-MAD (96 atoms): 498 s on 8 vCPUs (AMD EPYC).", "r²SCAN single points in our DFT code, with a search for lower electronic states (96 atoms): 64 s on 16 vCPUs (AMD EPYC).", "the phases, bands and saddle relaxed again in PBEsol, in our DFT code, with steps from PET-MAD (96 atoms): 447 s on 8 vCPUs (AMD EPYC).", "PBEsol single points in our DFT code, with a search for lower electronic states (96 atoms): 43 s on 16 vCPUs (AMD EPYC).", "the phases, bands and saddle relaxed again in LDA, in our DFT code, with steps from PET-MAD (96 atoms): 317 s on 8 vCPUs (AMD EPYC).", "LDA single points in our DFT code, with a search for lower electronic states (96 atoms): 75 s on 16 vCPUs (Intel Xeon).", "HSE06 single points in our DFT code, with a search for lower electronic states (96 atoms): 43 s on one H200.", "r²SCAN+rVV10 single points in our DFT code, with a search for lower electronic states and Berry phases (96 atoms): 150 s on 8 vCPUs (AMD EPYC).", "r²SCAN single points in our DFT code, with a search for lower electronic states and Berry phases (96 atoms): 91 s on 16 vCPUs (AMD EPYC).", "PBEsol single points in our DFT code, with a search for lower electronic states and Berry phases (96 atoms): 65 s on 16 vCPUs (AMD EPYC).", "LDA single points in our DFT code, with a search for lower electronic states and Berry phases (96 atoms): 59 s on 16 vCPUs (AMD EPYC)."]}